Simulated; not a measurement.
{"formula": "MnNi9Ge2", "space_group": "P4/mmm", "property": "plasma frequency and Fermi velocity", "method": {"name": "r²SCAN", "program": "The DFT code and BoltzTraP2 26.3.1", "known_error": "In our tests on 28 metals, its plasma frequencies missed the measured ones by 13% in the median and were mostly too high, most of all in the magnets Fe and FeSn, at 1.7 and 2.6 times the measured."}, "notes": ["BoltzTraP2 interpolated the bands from 980 irreducible k-points. The sums over the Fermi surface are at 300 K, without spin–orbit coupling. The plasma frequency is Drude's, unscreened. All electrons are taken to have one mean free path λ, which isn't calculated. Correlations that make electrons heavier are left out.", "These are the figures of the magnetic order that is given, and can change much with that order.", "The remaining notes are on the crystal's structure and ground state.", "r²SCAN can give a metal moments that are too large, or that the real one lacks, and can choose the wrong order."], "caution": "The crystal's structure or ground state is in some doubt; see the notes after the results.", "structure": {"cell": {"a": 3.543, "c": 10.612}, "sites": [["Mn", "1a", 0, 0, 0], ["Ni", "1c", 0.5, 0.5, 0], ["Ni", "2e", 0, 0.5, 0.5], ["Ni", "2h", 0.5, 0.5, 0.3353], ["Ni", "4i", 0, 0.5, 0.1676], ["Ge", "2g", 0, 0, 0.3317]], "relaxed_in": "r²SCAN", "starting_structure": "a calculated one from the Alexandria database"}, "values": {"plasma_frequency_eV": 3.11, "rms_fermi_velocity_1e5_m_per_s": 2.55, "resistivity_times_mean_free_path_1e-16_ohm_m2": 16.5, "lowest_plasma_frequency_eV": 3.04, "highest_plasma_frequency_eV": 3.14, "resistivity_times_mean_free_path_along_best_axis_1e-16_ohm_m2": 16.2, "resistivity_times_mean_free_path_along_worst_axis_1e-16_ohm_m2": 16.9, "spin_polarisation_of_current_percent": 52}, "ground_state": {"method": "r²SCAN", "program": "dft", "energy_above_hull_meV_per_atom": 14, "magnetic_order": "ferromagnetic", "kind_of_order_is_decided_in_this_method": false}, "notes_on_the_results": {"notes": ["The plasma frequency is 3.14 eV in the ab plane and 3.04 along c, with a root mean square of 3.11.", "The resistivity times λ is 16.2 × 10⁻¹⁶ Ω m² in the ab plane and 16.9 along c, with a harmonic mean of 16.5.", "The mean plasma frequency is 2.71 eV for the majority spin and 1.53 eV for the minority spin, which add in squares. In these sums the two spins have 0.15 and 0.48 states per eV and atom, with root-mean-square velocities of 4.52 and 1.44 × 10⁵ m/s. With one relaxation time, the current's spin polarisation is 52%, in favour of the majority spin.", "The remaining notes are on the crystal's structure and ground state.", "The magnetic order is undecided, since the lowest states are too close to rank with confidence."]}, "run_times": {"this_property": ["r²SCAN single point with band energies, 9 runs (12 atoms, 784 k-points, spin-polarised): from 25 s (bands at 327 k-points) to 51 s (bands at 355 k-points) on 16 vCPUs, summing to 5.3 min.", "BoltzTraP2, band interpolation and Boltzmann transport, 4 runs (12 atoms, 19 bands): from 7 s (60 irreducible k-points) to 15 s (980 irreducible k-points) on 4 vCPUs (AMD EPYC), summing to 39 s.", "Together these used 88 vCPU-minutes."]}}